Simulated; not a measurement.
{"formula": "Cs3Mn2Cl2F5", "space_group": "I4/mmm", "property": "Bader charges", "method": {"name": "r²SCAN+U (U = 1.7 eV on Mn), with Bader's analysis of the density", "program": "our DFT code", "known_error": "In our tests on over 100 crystals, our DFT code's and VASP's mean charges of an element differed by 0.01 e in the median, and by about 0.3 e at most, in perchlorates, where our DFT code's match a calculation with all the electrons."}, "notes": ["A Bader charge is not an oxidation state: in a salt it's usually smaller, and in an alloy it also counts how the atoms share the space.", "Our own script averages the atoms' charges, and gives any maximum of the density on a bond between two like atoms of a non-metal or metalloid to those atoms.", "The remaining notes are on the crystal's structure and ground state.", "In our tests on five chlorides and bromides, the gap in r²SCAN with a U was up to 1.5 eV too narrow. We have tested no fluoride, whose gap may be several eV too narrow.", "r²SCAN+U can choose the wrong magnetic order, or give one to a crystal that really has none."], "structure": {"cell": {"a": 4.556, "c": 24.815}, "sites": [["Cs", "2a", 0, 0, 0], ["Cs", "4e", 0, 0, 0.1689], ["Mn", "4e", 0, 0, 0.4159], ["Cl", "4e", 0, 0, 0.3147], ["F", "2b", 0, 0, 0.5], ["F", "8g", 0, 0.5, 0.0833]], "relaxed_in": "r²SCAN+U (U = 1.7 eV on Mn)", "starting_structure": "a calculated one from the Alexandria database"}, "values": {"mean_charges_e": {"Cs": 0.88, "Mn": 1.61, "Cl": -0.79, "F": -0.86}, "mean_basin_volumes_Å3": {"Cs": 31.9, "Mn": 11.0, "Cl": 31.5, "F": 15.0}}, "ground_state": {"method": "r²SCAN+U", "program": "our DFT code", "energy_above_hull_meV_per_atom": 54, "magnetic_order": "antiferromagnetic"}, "repeats": [{"of": "Bader's analysis", "report": ["The program critic2 divided VASP's r²SCAN+U density of our DFT code's structure among the atoms by Bader's method.", "Bader charges, in e, as each element's mean: Cs +0.88, Mn +1.61, Cl −0.79 and F −0.85."]}], "run_times": {"this_property": ["Our DFT code, r²SCAN+U single point with Bader charges (24 atoms, 72 k-points, spin-polarised): 26 s on 16 vCPUs (Intel Xeon)."]}}